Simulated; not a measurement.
{"film": "amorphous Ga–Zn oxide (Ga:Zn = 1:5)", "defect": "an oxygen vacancy", "method": "Plane-wave PAW DFT in VASP 6.6.1, with the potentials In_d, Ga_d_GW, Zn, O and H, at 450 eV, in a periodic amorphous cell of about 72 metal atoms, made self-consistent at the one k-point (¼, ¼, ¼). Each run begins with a rough one in PBEsol, which in a charged cell gives a BRMIX warning, as it starts from neutral atoms. Every run is a single point at a structure that r²SCAN relaxed in our DFT code, in a cell that a learned potential had quenched. A defect's structure is a minimum from a search about one site. It needn't be the lowest there, nor its charge the stable one. The cell has one defect for about 100 O, and a uniform background cancels any charge. Its O are matched to the perfect film's by the least movement, which also names any vacant site, and a distance from the defect is from the nearest of that site and its H. r²SCAN and LAK are meta-GGAs, and HSE06 is a screened hybrid. A shift is a core electron's binding energy, as XPS sees it, less its element's mean in the perfect cell. An initial-state shift has no hole, and is that of the depth of r²SCAN's 1s level, for the metals too. A shift with the hole comes from the cost in total energy of taking an electron from one atom's O 1s, In 3d, Ga 2p or Zn 2p shell and out of the cell, while the valence electrons relax, without spin, and the atoms and the other core electrons are held. That cost less the 1s level's depth is set against its mean over eight O, or two atoms of that metal, drawn at random from the perfect cell, and the difference is added to the initial-state shift. A defect's cell is aligned with the perfect one on the levels of the half of the atoms that lie furthest from the defect. The atoms described are any hydroxyl's O, the nearest metal to any H on metal and, where electrons are trapped, the nearby metal or pair of metals whose spheres gain most s electrons in r²SCAN. Beside an H, those must also match the metals that hold the electrons in our DFT code. If that leaves no O or no metal, the most changed one is added, which is that within 4 Å whose 1s level the defect moves most, up or down. In, Ga and Zn count as bonded to O within 2.65, 2.35 and 2.5 Å, and to H within 2.45, 2.2 and 2.25, and H to O within 1.3.", "film's_making": "The film is modelled by 7 cubic, periodic and stoichiometric cells of 150 atoms, with no surface and no hydrogen of their own. A learned potential cooled each from a melt, at 30 K/ps from 1,900 to 700 K, at no pressure. Most compositions were cooled more slowly, but those like this one then tend to crystallise. 1 more of this film's cells was dropped for beginning to crystallise. r²SCAN relaxed the cells to zero pressure, though a cube keeps a shear stress of about 1 GPa, and aged them: it put a vacancy (neutral, and +2) or a proton at each O, or a hydride beside each metal atom, relaxed, undid that and relaxed again, and kept any form that was over 0.04 eV lower with no O–O or metal–metal bond. A wider search can still find lower ones. A sputtered or ALD film isn't made so, and its structure may differ.", "known_errors": "An initial-state shift can have the wrong sign beside a defect: in our first 450 or so defects, r²SCAN's hole added 0.4 to 1.0 eV at a hydroxyl, and took 0.3 to 1.0 eV from a metal with trapped electrons, 0.2 ± 0.1 from a hydride's metal and 0.1 ± 0.2 from an O beside a vacancy. Beside a charged defect that was alone, with no free carriers, the shifts would be roughly 0.2 eV higher for each positive charge and lower for each negative one, which can be 100% of them, and that isn't added. The few drawn atoms leave the zero of the shifts with a hole unsure by about 0.04 eV, or 8% of a shift of 0.5 eV. In five defects' cells, a cutoff of 600 eV or four k-points moved r²SCAN's shifts by at most 0.01 eV, or 2% of their mean size. Between gases, such shifts were within about 5% of those of PySCF with all electrons, though each metal had only two or three gases. No larger cell was tried, and no second code has repeated a film.", "lab_check": "Against hydroxyls' measured O 1s shifts in eight crystalline hydroxides and oxyhydroxides, r²SCAN's were 14% (0.16 eV) off on average, mostly too small, which passes our bar of 25%. LAK's and HSE06's were 12% off. In amorphous InGaZnO₄, ZnGa₂O₄ and ZnAl₂O₄, seven separations of O 1s from a metal's line, less the same in that metal's own oxide, were 92% (0.23 eV) off in r²SCAN, which misses that bar, though the sources themselves scatter by 0.1 to 0.3 eV. The shifts of metal–metal bonds in GaSe and InSe had the right sign and were 33% too small, but are too few for a test. No shift at a vacancy or a hydride was checked.", "series": "XPS shifts: oxygen vacancies in amorphous Ga–Zn oxide (Ga:Zn = 1:5)", "cell": {"name": "cell 2, site 83", "atoms_with_no_defect": "Ga12 Zn60 O78", "side_Å": 12.43, "film's_density_g/cm³": 5.27}, "charge": "+2", "metals_about_the_vacant_site_in_the_perfect_film": "GaZn2", "atoms_within_4_Å_of_the_defect_or_described_below,_by_their_numbers_in_this_cell,_xyz_in_Å": "the vacant site: 0.00 0.00 0.00; Zn 32: -0.92 -2.09 -0.07; Zn 28: 0.81 0.01 2.51; O 73: 2.38 -0.03 -1.19; Zn 37: 2.16 1.55 0.29; O 99: 1.86 -1.15 1.55; Zn 48: 2.09 -1.74 -0.27; O 90: 1.20 2.33 -1.31; Ga 3: 1.51 1.00 -2.50; O 140: -1.65 2.05 1.62; O 80: 0.69 -3.00 -0.56; O 116: -2.26 -1.73 -1.38; O 115: -1.39 -2.47 1.78; O 87: 1.89 1.65 2.27; O 95: 0.13 0.43 -3.52; O 121: -0.71 -0.01 3.60; Ga 9: -3.35 1.55 1.09; O 92: -3.57 -0.31 1.42; Zn 52: -2.23 -1.16 2.94", "about_this_form": ["The film doesn't go back once this defect is undone, so its changes include a lasting rearrangement."], "atoms": [{"line": "O 1s of atom 73", "is": "the most changed O within 4 Å", "neighbours_(and_how_many_O_each_metal_has)": "Ga at 1.88 Å (4 O), Zn at 1.96 Å (4 O), Zn at 2.09 Å (4 O), Zn at 2.18 Å (4 O)", "from_the_defect_Å": 2.66, "in_the_perfect_film": "Ga at 1.84 Å (4 O), Zn at 1.90 Å (4 O), Zn at 1.98 Å (4 O)", "moved_from_there_Å": 0.66, "initial-state_shift_in_r²SCAN_eV": 0.35, "of_which_the_change_from_the_perfect_film_eV": 0.72, "shift_with_the_hole_eV": {"r²SCAN": 0.28, "LAK": 0.29, "HSE06": 0.31}}, {"line": "Zn 2p of atom 32", "is": "the most changed metal within 4 Å", "neighbours": "O at 1.91, 1.91 and 1.95 Å; nearest metal Zn at 2.82 Å", "from_the_defect_Å": 2.28, "in_the_perfect_film": "O at 1.93, 1.97, 1.99 and 2.04 Å; nearest metal Ga at 2.97 Å", "moved_from_there_Å": 0.35, "initial-state_shift_in_r²SCAN_eV": 0.63, "of_which_the_change_from_the_perfect_film_eV": 1.18, "shift_with_the_hole_eV": {"r²SCAN": 0.53, "LAK": 0.55, "HSE06": 0.53}}], "other_atoms_within_4_Å": {"columns": "the atom (and its neighbours), its distance from the defect in Å, its initial-state shift in r²SCAN, and the change in that from the perfect film, in eV", "rows": ["Zn 28 (3 O, was 4 O) 2.64 0.71 1.10", "Zn 37 (4 O, was 3 O) 2.67 0.95 -0.29", "O 99 (Zn3) 2.68 -0.38 0.56", "Zn 48 (4 O) 2.74 -0.15 0.51", "O 90 (GaZn3) 2.93 0.42 -0.15", "Ga 3 (4 O) 3.09 0.67 0.88", "O 140 (GaZn2) 3.09 -0.35 0.17", "O 80 (GaZn2) 3.13 -0.17 0.46", "O 116 (Zn4) 3.16 0.10 0.36", "O 115 (Zn4) 3.35 -0.07 0.31", "O 87 (GaZn3) 3.38 0.73 0.18", "O 95 (Ga2Zn) 3.55 0.50 0.30", "O 121 (Zn4) 3.67 0.40 0.54", "Ga 9 (4 O) 3.85 -0.46 -0.03", "O 92 (GaZn3) 3.86 0.39 0.01", "Zn 52 (5 O) 3.87 -0.06 0.20"]}, "initial-state_shifts_in_r²SCAN_of_the_cell's_77_O": {"mean_change_from_the_perfect_film_of_the_11_within_4_Å_eV": 0.31, "greatest_eV": {"here": 0.98, "at_the_same_sites_in_the_perfect_film": 0.72}, "number_over_+0.8_eV": {"here": 3, "at_the_same_sites_in_the_perfect_film": 0}}, "rough_addition_to_the_shifts_beside_the_defect_if_it_were_alone,_with_no_background_or_free_carriers,_as_a_point_charge_in_the_film's_calculated_static_permittivity_eV": 0.48, "mean_seconds_for_one_hole_on_16_vCPUs,_with_the_last_two_starting_from_r²SCAN's_orbitals": {"the start in PBEsol": 278, "r²SCAN": 287, "LAK": 342, "HSE06": 2308}, "run_times": ["r²SCAN ground state, with core levels and field gradients, in VASP, 2 runs (149 to 150 atoms): 537 to 541 s each on 16 vCPUs (AMD EPYC).", "single points with a core hole in r²SCAN, then LAK, then HSE06, in VASP, 2 runs (149 atoms): 2,926 to 3,509 s each on 16 vCPUs (AMD EPYC, Intel Xeon).", "LAK ground state, with core levels and field gradients, in VASP (149 atoms): 612 s on 16 vCPUs (AMD EPYC).", "HSE06 ground state, with core levels and field gradients, in VASP (149 atoms): 2,427 s on 16 vCPUs (Intel Xeon)."]}